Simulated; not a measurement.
{"material": "amorphous Al₀.₇Nb₀.₃O₁.₈ on Ga₂AsSb", "family": "amorphous insulators on silicon, germanium and other cubic channels", "design": {"channel": "Ga2AsSb", "host": "Al", "guest": "Nb", "share": 0.3, "nitrogen": 0}, "what": "one periodic stack of amorphous Al₀.₇Nb₀.₃O₁.₈ and Ga₂AsSb(001), with two interfaces", "formula": "Al39Ga48Nb17As20O113Sb20", "method": "A stack is periodic, with two abrupt interfaces on Ga₂AsSb(001), and has no native oxide, interlayer, hydrogen or fixed charge. Both of the channel's faces end in Ga. The insulator has just enough extra anions to take the electrons of the faces' cut bonds. The channel is an unstrained, ordered cell of eight atoms, and not a random alloy. The insulator was melted and quenched between the faces by the learned potential PET-MAD, with every mass set to 25 u, under restraints that keep the channel whole, its back bonds free of anions, the anions apart and the film unpolarised. Then r²SCAN relaxed it for up to about eight steps at one k-point, with the channel's inner planes held, and lined up the two sides by the potentials at their atoms. The insulator's edges are medians over 6 cells of the glass alone, which PET-MAD quenched and r²SCAN relaxed. They are from PBE0 with 1/ε∞ of exact exchange, in one snapshot of PET-MAD's zero-point and 300 K vibrations. The channel's edges are HSE06's at r²SCAN's lattice, with the valence edge raised as spin–orbit coupling raises r²SCAN's. The code is our DFT code, but for the channel's lattice and spin–orbit shift and the glass's ε∞, which are VASP's.", "check_against_measurements": {"summary": "This method failed its check, against internal photoemission from one group on 12 channels and photoemission from seven groups on silicon. Between channels, a change in the insulator's conduction edge over the channel's valence edge was 0.68 eV off (root mean square), where 0.5 was allowed and predicting no change gives 0.70. A change of insulator was 0.69 eV off for electrons, against 0.64, and 0.87 for holes, against 0.92. Without silica, both were about twice as far off as predicting no change. Against internal photoemission, the conduction edges of insulators other than silica lay 0.5 eV too low on silicon, on average, and 0.5 eV too high on germanium. Barriers for holes were 0.7 eV too high on average, and Al₂O₃'s and HfO₂'s on silicon 0.9 to 2.3 eV too high. Nine of the alloy channels weren't compared, SiGe among them. The channel's gap, which the barrier for electrons subtracts, is unchecked, as are the density, the permittivity and the bonds.", "properties": {}}, "caveats": ["The potential feels no long-range field, and it sets where the ions near the interface end up, and so the interface's dipole. Melting eight pairs again in r²SCAN moved their mean barriers by up to 0.7 eV, and the standard errors leave that out.", "A stack has a gap if r²SCAN gives it over 0.3 eV at its one k-point. The others are averaged in, and the mean is unsound if they are the majority.", "By our own rule, a cell is partly crystallised if its cations' strongest Bragg peak is over half a perfect crystal's. Glassy ones have 0.15 to 0.4 of it, and some lie between.", "The hybrid's gaps of these glasses can miss those of real films by about 2 eV either way. Silica's is 9.9 eV against a measured 8.9 (Afanas'ev and Stesmans, 2000)."], "this_stack": {"electron_barrier_ev": 1.878, "hole_barrier_ev": 3.708, "r2scan_gap_at_one_k_point_ev": 1.215}, "mean_of_all_stacks": {"electron_barrier_ev": 1.776, "hole_barrier_ev": 3.812, "percent_with_a_gap": 100.0}, "partly_crystallised": false, "strongest_bragg_peak_of_the_cations": 0.175, "mean_atom_of_the_channel_faces": {"bonds_to_insulator_anions": 2.062, "bonds_to_insulator_cations": 0.188, "bonds_along_the_face": 0.0, "share_with_under_four_bonds": 0.0}, "largest_force_left_ev_angstrom": 0.082, "quench_ps": 14.1, "structure_from_learned_potential": {"lattice_angstrom": [[11.814, 0.0, 0.0], [0.0, 11.814, 0.0], [0.0, 0.0, 34.213]], "sites_fractional": [["Ga", 0.9806, 0.9792, 0.4341], ["Ga", 0.309, 0.2837, 0.4343], ["Ga", 0.9971, 0.4705, 0.4336], ["Ga", 0.2502, 0.7621, 0.4319], ["Ga", 0.4552, 0.9522, 0.4402], ["Ga", 0.7579, 0.2931, 0.4359], ["Ga", 0.5119, 0.4923, 0.4201], ["Ga", 0.7182, 0.7193, 0.4254], ["As", 0.1396, 0.3697, 0.3936], ["Sb", 0.3832, 0.1172, 0.3903], ["As", 0.128, 0.8851, 0.3902], ["Sb", 0.3702, 0.6281, 0.3871], ["As", 0.6374, 0.3754, 0.3821], ["Sb", 0.866, 0.1308, 0.3944], ["As", 0.6119, 0.8707, 0.3929], ["Sb", 0.8851, 0.6201, 0.3891], ["Ga", 0.0094, 0.2454, 0.3489], ["Ga", 0.2409, 0.0039, 0.3456], ["Ga", 0.0142, 0.7541, 0.3471], ["Ga", 0.2375, 0.4999, 0.3459], ["Ga", 0.5137, 0.2466, 0.345], ["Ga", 0.7387, 0.003, 0.3484], ["Ga", 0.508, 0.7492, 0.3453], ["Ga", 0.7482, 0.5069, 0.3432], ["As", 0.125, 0.125, 0.3021], ["Sb", 0.375, 0.375, 0.3021], ["As", 0.125, 0.625, 0.3021], ["Sb", 0.375, 0.875, 0.3021], ["As", 0.625, 0.125, 0.3021], ["Sb", 0.875, 0.375, 0.3021], ["As", 0.625, 0.625, 0.3021], ["Sb", 0.875, 0.875, 0.3021], ["Ga", 0.0087, 0.0, 0.259], ["Ga", 0.2413, 0.25, 0.259], ["Ga", 0.0087, 0.5, 0.259], ["Ga", 0.2413, 0.75, 0.259], ["Ga", 0.5087, 0.0, 0.259], ["Ga", 0.7413, 0.25, 0.259], ["Ga", 0.5087, 0.5, 0.259], ["Ga", 0.7413, 0.75, 0.259], ["As", 0.125, 0.375, 0.2158], ["Sb", 0.375, 0.125, 0.2158], ["As", 0.125, 0.875, 0.2158], ["Sb", 0.375, 0.625, 0.2158], ["As", 0.625, 0.375, 0.2158], ["Sb", 0.875, 0.125, 0.2158], ["As", 0.625, 0.875, 0.2158], ["Sb", 0.875, 0.625, 0.2158], ["Ga", 0.0087, 0.25, 0.1726], ["Ga", 0.2413, 0.0, 0.1726], ["Ga", 0.0087, 0.75, 0.1726], ["Ga", 0.2413, 0.5, 0.1726], ["Ga", 0.5087, 0.25, 0.1726], ["Ga", 0.7413, 0.0, 0.1726], ["Ga", 0.5087, 0.75, 0.1726], ["Ga", 0.7413, 0.5, 0.1726], ["As", 0.125, 0.125, 0.1295], ["Sb", 0.375, 0.375, 0.1295], ["As", 0.125, 0.625, 0.1295], ["Sb", 0.375, 0.875, 0.1295], ["As", 0.625, 0.125, 0.1295], ["Sb", 0.875, 0.375, 0.1295], ["As", 0.625, 0.625, 0.1295], ["Sb", 0.875, 0.875, 0.1295], ["Ga", 0.0164, 0.9964, 0.0856], ["Ga", 0.2351, 0.2591, 0.0857], ["Ga", 0.9976, 0.5158, 0.0877], ["Ga", 0.2493, 0.741, 0.0839], ["Ga", 0.5012, 0.0108, 0.0882], ["Ga", 0.7503, 0.2406, 0.0881], ["Ga", 0.5117, 0.4981, 0.0845], ["Ga", 0.745, 0.7431, 0.0872], ["As", 0.1207, 0.4013, 0.0483], ["Sb", 0.3717, 0.1352, 0.0418], ["As", 0.1278, 0.8659, 0.0417], ["Sb", 0.3858, 0.621, 0.0354], ["As", 0.6446, 0.3709, 0.046], ["Sb", 0.8909, 0.1297, 0.0431], ["As", 0.6289, 0.883, 0.0529], ["Sb", 0.8798, 0.6383, 0.0378], ["Ga", 0.0101, 0.2826, 0.0042], ["Ga", 0.2743, 0.9682, 0.0045], ["Ga", 0.016, 0.7662, 0.9843], ["Ga", 0.2083, 0.5276, 0.9969], ["Ga", 0.5457, 0.2312, 0.0069], ["Ga", 0.7409, 0.0029, 0.0097], ["Ga", 0.5222, 0.7792, 0.0048], ["Ga", 0.7887, 0.4629, 0.0005], ["O", 0.9227, 0.3678, 0.5464], ["Al", 0.869, 0.8008, 0.4938], ["Al", 0.9078, 0.7601, 0.7876], ["O", 0.8697, 0.9134, 0.5278], ["O", 0.0292, 0.3178, 0.9125], ["Nb", 0.1278, 0.9752, 0.913], ["Al", 0.6806, 0.4617, 0.6226], ["Al", 0.711, 0.1941, 0.8685], ["O", 0.3453, 0.9857, 0.8774], ["O", 0.9505, 0.4196, 0.7447], ["O", 0.5203, 0.3684, 0.8316], ["Nb", 0.3802, 0.8929, 0.9264], ["O", 0.0437, 0.8889, 0.9484], ["Nb", 0.1031, 0.6551, 0.51], ["Nb", 0.6538, 0.6957, 0.7679], ["O", 0.6922, 0.3241, 0.8937], ["Al", 0.5952, 0.3802, 0.9282], ["O", 0.1436, 0.938, 0.858], ["Al", 0.0307, 0.2709, 0.6419], ["O", 0.2779, 0.2381, 0.7011], ["O", 0.1482, 0.1372, 0.7651], ["Al", 0.6583, 0.6102, 0.4932], ["Nb", 0.1638, 0.136, 0.7118], ["O", 0.8767, 0.3811, 0.4566], ["Al", 0.0136, 0.1987, 0.8797], ["O", 0.5452, 0.2523, 0.9521], ["O", 0.6968, 0.72, 0.893], ["O", 0.6982, 0.3368, 0.7601], ["Al", 0.1636, 0.3102, 0.9376], ["O", 0.5256, 0.1687, 0.7779], ["Nb", 0.9508, 0.0449, 0.5305], ["Al", 0.3577, 0.35, 0.7226], ["Al", 0.7896, 0.2063, 0.6635], ["Al", 0.2723, 0.6563, 0.5855], ["O", 0.4021, 0.8683, 0.9825], ["Al", 0.4911, 0.0173, 0.8638], ["O", 0.797, 0.9531, 0.9614], ["O", 0.311, 0.152, 0.5734], ["O", 0.3881, 0.5764, 0.6073], ["Al", 0.1029, 0.8926, 0.7385], ["O", 0.2817, 0.1992, 0.4811], ["O", 0.5593, 0.4459, 0.6513], ["Al", 0.1899, 0.2458, 0.7959], ["O", 0.3025, 0.7613, 0.838], ["O", 0.6677, 0.7823, 0.8148], ["O", 0.8858, 0.478, 0.8865], ["O", 0.7028, 0.0971, 0.9088], ["O", 0.7214, 0.4322, 0.9527], ["O", 0.203, 0.908, 0.7785], ["O", 0.0793, 0.043, 0.5622], ["O", 0.4374, 0.3722, 0.7663], ["Al", 0.4477, 0.8272, 0.7103], ["O", 0.1767, 0.5908, 0.5542], ["Nb", 0.7607, 0.7986, 0.934], ["Al", 0.8988, 0.4437, 0.5051], ["Nb", 0.247, 0.8518, 0.6592], ["O", 0.1727, 0.6545, 0.4595], ["Al", 0.24, 0.2186, 0.868], ["Al", 0.5636, 0.2943, 0.7515], ["O", 0.2215, 0.7309, 0.6256], ["O", 0.4567, 0.7789, 0.8975], ["Al", 0.3744, 0.6594, 0.8688], ["O", 0.348, 0.4821, 0.6939], ["O", 0.3198, 0.2137, 0.8245], ["O", 0.4978, 0.0094, 0.9235], ["Nb", 0.3782, 0.1306, 0.5155], ["O", 0.5691, 0.7885, 0.6036], ["O", 0.1962, 0.9838, 0.7035], ["Al", 0.1796, 0.6808, 0.9231], ["O", 0.6037, 0.5551, 0.7822], ["O", 0.1316, 0.2298, 0.9785], ["Nb", 0.4598, 0.5027, 0.8101], ["Al", 0.8457, 0.2782, 0.5751], ["O", 0.3506, 0.5097, 0.853], ["O", 0.7473, 0.7283, 0.4785], ["O", 0.1987, 0.3619, 0.7648], ["Al", 0.303, 0.5967, 0.7282], ["O", 0.4363, 0.9812, 0.8136], ["O", 0.353, 0.8452, 0.4663], ["O", 0.0525, 0.4937, 0.8141], ["O", 0.1692, 0.7997, 0.5176], ["O", 0.3306, 0.7311, 0.7111], ["O", 0.4594, 0.9523, 0.7347], ["O", 0.5682, 0.47, 0.5132], ["O", 0.4344, 0.3771, 0.4522], ["Nb", 0.5201, 0.682, 0.5747], ["Al", 0.2901, 0.255, 0.6081], ["O", 0.2298, 0.4424, 0.9532], ["Nb", 0.8522, 0.3394, 0.9222], ["O", 0.4724, 0.2512, 0.5258], ["O", 0.3643, 0.5735, 0.7735], ["O", 0.3643, 0.7412, 0.5546], ["Al", 0.2194, 0.0268, 0.5762], ["O", 0.8668, 0.2374, 0.8723], ["Al", 0.5356, 0.3406, 0.4901], ["O", 0.2541, 0.0007, 0.9517], ["O", 0.6149, 0.594, 0.4439], ["O", 0.9047, 0.681, 0.8309], ["O", 0.9116, 0.8515, 0.4488], ["Al", 0.8415, 0.0536, 0.9241], ["O", 0.1315, 0.6579, 0.972], ["O", 0.7184, 0.3626, 0.5832], ["Al", 0.0614, 0.6814, 0.7194], ["O", 0.5054, 0.6462, 0.8427], ["O", 0.0394, 0.1863, 0.6843], ["O", 0.3999, 0.8708, 0.6627], ["O", 0.631, 0.5548, 0.586], ["O", 0.0039, 0.0643, 0.48], ["O", 0.5996, 0.9144, 0.8611], ["O", 0.0231, 0.5099, 0.486], ["O", 0.8911, 0.2383, 0.624], ["Al", 0.5354, 0.2953, 0.6573], ["O", 0.8733, 0.1774, 0.7649], ["O", 0.6219, 0.093, 0.9918], ["O", 0.3086, 0.9774, 0.5371], ["O", 0.2756, 0.3246, 0.8998], ["O", 0.8679, 0.8994, 0.8003], ["Al", 0.5917, 0.1118, 0.9413], ["O", 0.4716, 0.0416, 0.4847], ["O", 0.3991, 0.3274, 0.6308], ["O", 0.794, 0.0864, 0.6953], ["O", 0.1516, 0.5711, 0.7352], ["O", 0.8161, 0.913, 0.8887], ["O", 0.9158, 0.3879, 0.9782], ["O", 0.9764, 0.976, 0.7359], ["Nb", 0.9803, 0.5653, 0.8559], ["Al", 0.4713, 0.2324, 0.8215], ["Nb", 0.8322, 0.039, 0.7452], ["O", 0.7953, 0.5019, 0.6495], ["O", 0.1658, 0.1395, 0.9021], ["O", 0.5441, 0.1569, 0.8588], ["O", 0.5814, 0.6974, 0.5258], ["Al", 0.5303, 0.0177, 0.7709], ["Al", 0.4126, 0.4798, 0.6456], ["O", 0.4784, 0.4602, 0.9229], ["Nb", 0.7543, 0.9359, 0.8375], ["O", 0.9575, 0.7042, 0.518], ["O", 0.6403, 0.774, 0.9687], ["Al", 0.3104, 0.8388, 0.5177], ["O", 0.9495, 0.6157, 0.6972], ["O", 0.9797, 0.0608, 0.9024], ["O", 0.1189, 0.7978, 0.6957], ["O", 0.8477, 0.149, 0.5497], ["O", 0.8053, 0.6979, 0.756], ["O", 0.2316, 0.8213, 0.9161], ["Al", 0.5858, 0.7596, 0.8615], ["O", 0.6559, 0.2279, 0.6451], ["O", 0.7736, 0.5251, 0.5153], ["O", 0.1524, 0.2605, 0.6161], ["O", 0.5668, 0.7467, 0.7269], ["O", 0.0802, 0.6367, 0.8892], ["Nb", 0.9096, 0.4698, 0.6847], ["O", 0.6597, 0.2788, 0.4751], ["O", 0.8506, 0.1973, 0.947], ["O", 0.8852, 0.7244, 0.9522], ["O", 0.3059, 0.6135, 0.9126], ["Nb", 0.2767, 0.9077, 0.8253], ["Al", 0.3381, 0.4622, 0.9096], ["Al", 0.6769, 0.4617, 0.5475], ["O", 0.2208, 0.9667, 0.6222], ["O", 0.7516, 0.0873, 0.8337], ["Al", 0.0876, 0.461, 0.7653], ["O", 0.6839, 0.9898, 0.7681], ["O", 0.0324, 0.7644, 0.761], ["O", 0.1103, 0.2368, 0.8396], ["Al", 0.8361, 0.3137, 0.7478], ["O", 0.0271, 0.4146, 0.657], ["O", 0.8305, 0.3177, 0.6957], ["O", 0.4941, 0.2845, 0.7053]]}, "structure_after_r2scan": {"lattice_angstrom": [[11.814, 0.0, 0.0], [0.0, 11.814, 0.0], [0.0, 0.0, 34.213]], "sites_fractional": [["Ga", 0.9766, 0.9698, 0.4316], ["Ga", 0.305, 0.2761, 0.4331], ["Ga", 0.9924, 0.4633, 0.4324], ["Ga", 0.2484, 0.7552, 0.4309], ["Ga", 0.4529, 0.9438, 0.439], ["Ga", 0.7542, 0.2867, 0.4343], ["Ga", 0.5076, 0.4867, 0.4198], ["Ga", 0.7141, 0.7131, 0.4247], ["As", 0.1375, 0.3649, 0.3931], ["Sb", 0.3834, 0.1117, 0.3897], ["As", 0.1275, 0.8808, 0.3897], ["Sb", 0.3691, 0.6235, 0.3865], ["As", 0.6356, 0.3731, 0.3814], ["Sb", 0.8645, 0.1262, 0.3937], ["As", 0.6095, 0.8657, 0.3928], ["Sb", 0.883, 0.6167, 0.3893], ["Ga", 0.0076, 0.2426, 0.3484], ["Ga", 0.2395, 0.0025, 0.3453], ["Ga", 0.0122, 0.751, 0.3469], ["Ga", 0.2347, 0.4968, 0.3456], ["Ga", 0.5119, 0.2442, 0.3447], ["Ga", 0.7366, 0.0012, 0.3479], ["Ga", 0.506, 0.7463, 0.3448], ["Ga", 0.7471, 0.5055, 0.3429], ["As", 0.125, 0.125, 0.3021], ["Sb", 0.375, 0.375, 0.3021], ["As", 0.125, 0.625, 0.3021], ["Sb", 0.375, 0.875, 0.3021], ["As", 0.625, 0.125, 0.3021], ["Sb", 0.875, 0.375, 0.3021], ["As", 0.625, 0.625, 0.3021], ["Sb", 0.875, 0.875, 0.3021], ["Ga", 0.0087, 0.0, 0.259], ["Ga", 0.2413, 0.25, 0.259], ["Ga", 0.0087, 0.5, 0.259], ["Ga", 0.2413, 0.75, 0.259], ["Ga", 0.5087, 0.0, 0.259], ["Ga", 0.7413, 0.25, 0.259], ["Ga", 0.5087, 0.5, 0.259], ["Ga", 0.7413, 0.75, 0.259], ["As", 0.125, 0.375, 0.2158], ["Sb", 0.375, 0.125, 0.2158], ["As", 0.125, 0.875, 0.2158], ["Sb", 0.375, 0.625, 0.2158], ["As", 0.625, 0.375, 0.2158], ["Sb", 0.875, 0.125, 0.2158], ["As", 0.625, 0.875, 0.2158], ["Sb", 0.875, 0.625, 0.2158], ["Ga", 0.0087, 0.25, 0.1726], ["Ga", 0.2413, 0.0, 0.1726], ["Ga", 0.0087, 0.75, 0.1726], ["Ga", 0.2413, 0.5, 0.1726], ["Ga", 0.5087, 0.25, 0.1726], ["Ga", 0.7413, 0.0, 0.1726], ["Ga", 0.5087, 0.75, 0.1726], ["Ga", 0.7413, 0.5, 0.1726], ["As", 0.125, 0.125, 0.1295], ["Sb", 0.375, 0.375, 0.1295], ["As", 0.125, 0.625, 0.1295], ["Sb", 0.375, 0.875, 0.1295], ["As", 0.625, 0.125, 0.1295], ["Sb", 0.875, 0.375, 0.1295], ["As", 0.625, 0.625, 0.1295], ["Sb", 0.875, 0.875, 0.1295], ["Ga", 0.0137, 0.9987, 0.0851], ["Ga", 0.2329, 0.26, 0.0855], ["Ga", 0.9958, 0.5177, 0.0873], ["Ga", 0.2455, 0.744, 0.0836], ["Ga", 0.4981, 0.0132, 0.0879], ["Ga", 0.7477, 0.2423, 0.0876], ["Ga", 0.5079, 0.5001, 0.0842], ["Ga", 0.7421, 0.7459, 0.0869], ["As", 0.1156, 0.4007, 0.0471], ["Sb", 0.3659, 0.1343, 0.0405], ["As", 0.1203, 0.8654, 0.0407], ["Sb", 0.3787, 0.6219, 0.0346], ["As", 0.6385, 0.3706, 0.0446], ["Sb", 0.8844, 0.1287, 0.0416], ["As", 0.6232, 0.8835, 0.0519], ["Sb", 0.8717, 0.6366, 0.0364], ["Ga", 0.0003, 0.2835, 0.0031], ["Ga", 0.2638, 0.9695, 0.0034], ["Ga", 0.0007, 0.7624, 0.9837], ["Ga", 0.1995, 0.53, 0.9961], ["Ga", 0.538, 0.2305, 0.0057], ["Ga", 0.7319, 0.0033, 0.008], ["Ga", 0.5125, 0.7812, 0.0041], ["Ga", 0.7791, 0.4615, 0.9989], ["O", 0.92, 0.356, 0.5447], ["Al", 0.865, 0.7921, 0.4917], ["Al", 0.8854, 0.7573, 0.7848], ["O", 0.8645, 0.9029, 0.5259], ["O", 0.0148, 0.3167, 0.9105], ["Nb", 0.1128, 0.9722, 0.912], ["Al", 0.659, 0.4188, 0.6221], ["Al", 0.6966, 0.1914, 0.8671], ["O", 0.3267, 0.9806, 0.876], ["O", 0.9339, 0.414, 0.7427], ["O", 0.5047, 0.3667, 0.8291], ["Nb", 0.3642, 0.8901, 0.9252], ["O", 0.0303, 0.8866, 0.9477], ["Nb", 0.0995, 0.646, 0.5072], ["Nb", 0.6333, 0.692, 0.7673], ["O", 0.6792, 0.322, 0.8918], ["Al", 0.5826, 0.3786, 0.9265], ["O", 0.125, 0.9336, 0.8566], ["Al", 0.0136, 0.2609, 0.6395], ["O", 0.2535, 0.2308, 0.7], ["O", 0.1259, 0.1354, 0.7641], ["Al", 0.6548, 0.6012, 0.4925], ["Nb", 0.1415, 0.1275, 0.7107], ["O", 0.8705, 0.3767, 0.4553], ["Al", 0.0002, 0.1949, 0.8787], ["O", 0.5333, 0.2512, 0.9506], ["O", 0.6814, 0.7213, 0.8908], ["O", 0.6785, 0.332, 0.7553], ["Al", 0.1485, 0.3159, 0.9363], ["O", 0.5069, 0.1664, 0.7773], ["Nb", 0.9456, 0.0343, 0.5277], ["Al", 0.3265, 0.345, 0.7239], ["Al", 0.7742, 0.2041, 0.6614], ["Al", 0.2623, 0.6488, 0.583], ["O", 0.3903, 0.8677, 0.9807], ["Al", 0.4714, 0.0157, 0.8627], ["O", 0.7847, 0.9517, 0.9591], ["O", 0.3009, 0.1446, 0.5717], ["O", 0.371, 0.5652, 0.6062], ["Al", 0.0818, 0.8859, 0.7358], ["O", 0.2785, 0.1885, 0.4795], ["O", 0.5345, 0.441, 0.6525], ["Al", 0.172, 0.2438, 0.7941], ["O", 0.2843, 0.7592, 0.8356], ["O", 0.653, 0.7812, 0.8131], ["O", 0.8722, 0.4739, 0.8827], ["O", 0.6871, 0.0945, 0.9069], ["O", 0.7104, 0.4294, 0.9507], ["O", 0.1798, 0.9012, 0.7769], ["O", 0.0747, 0.0319, 0.5586], ["O", 0.417, 0.3701, 0.765], ["Al", 0.4267, 0.8236, 0.7095], ["O", 0.17, 0.5801, 0.5515], ["Nb", 0.7472, 0.7981, 0.9322], ["Al", 0.8946, 0.4358, 0.5042], ["Nb", 0.2306, 0.8441, 0.6572], ["O", 0.1672, 0.646, 0.4562], ["Al", 0.2224, 0.2203, 0.8663], ["Al", 0.5418, 0.291, 0.7503], ["O", 0.2092, 0.7252, 0.6225], ["O", 0.4415, 0.7767, 0.8955], ["Al", 0.3586, 0.6595, 0.8664], ["O", 0.3233, 0.4755, 0.6933], ["O", 0.3021, 0.2145, 0.8226], ["O", 0.4811, 0.0086, 0.921], ["Nb", 0.3741, 0.1211, 0.5144], ["O", 0.5613, 0.7608, 0.607], ["O", 0.1785, 0.9763, 0.7022], ["Al", 0.1643, 0.6782, 0.9215], ["O", 0.5865, 0.5491, 0.7803], ["O", 0.1193, 0.2306, 0.9758], ["Nb", 0.4423, 0.5005, 0.8077], ["Al", 0.8378, 0.2656, 0.5711], ["O", 0.3362, 0.5092, 0.8511], ["O", 0.7414, 0.7212, 0.4779], ["O", 0.1846, 0.3587, 0.7613], ["Al", 0.2814, 0.5935, 0.7265], ["O", 0.4151, 0.9804, 0.8122], ["O", 0.3523, 0.8358, 0.4652], ["O", 0.0393, 0.4903, 0.8117], ["O", 0.1685, 0.7895, 0.5152], ["O", 0.3088, 0.7277, 0.7089], ["O", 0.4377, 0.949, 0.7337], ["O", 0.565, 0.4607, 0.5097], ["O", 0.4291, 0.3696, 0.4505], ["Nb", 0.5125, 0.6605, 0.5755], ["Al", 0.2723, 0.2453, 0.6061], ["O", 0.2169, 0.4455, 0.9516], ["Nb", 0.839, 0.3377, 0.9207], ["O", 0.4681, 0.2419, 0.5243], ["O", 0.3453, 0.5714, 0.7714], ["O", 0.3604, 0.7293, 0.5534], ["Al", 0.2131, 0.017, 0.574], ["O", 0.8527, 0.2317, 0.8711], ["Al", 0.5304, 0.3301, 0.4881], ["O", 0.2397, 0.9995, 0.9502], ["O", 0.6105, 0.5893, 0.4429], ["O", 0.8889, 0.6776, 0.8278], ["O", 0.9069, 0.8424, 0.4464], ["Al", 0.8262, 0.0537, 0.9225], ["O", 0.1189, 0.6565, 0.9704], ["O", 0.7083, 0.3412, 0.5775], ["Al", 0.0378, 0.6758, 0.7156], ["O", 0.4879, 0.6486, 0.8389], ["O", 0.0196, 0.1752, 0.6815], ["O", 0.3835, 0.8657, 0.6614], ["O", 0.6107, 0.5241, 0.5866], ["O", 0.9978, 0.0557, 0.4774], ["O", 0.5811, 0.9141, 0.8581], ["O", 0.0199, 0.5002, 0.4848], ["O", 0.8742, 0.228, 0.6215], ["Al", 0.5086, 0.2931, 0.6589], ["O", 0.8526, 0.171, 0.7626], ["O", 0.6113, 0.0912, 0.9898], ["O", 0.3063, 0.9665, 0.5365], ["O", 0.2582, 0.3265, 0.8978], ["O", 0.8467, 0.8978, 0.7967], ["Al", 0.5762, 0.1097, 0.9397], ["O", 0.4674, 0.0332, 0.4834], ["O", 0.3769, 0.319, 0.6305], ["O", 0.768, 0.0838, 0.6925], ["O", 0.1303, 0.5677, 0.7326], ["O", 0.8011, 0.9133, 0.8857], ["O", 0.9059, 0.3886, 0.9758], ["O", 0.9562, 0.9726, 0.7322], ["Nb", 0.9661, 0.5633, 0.8533], ["Al", 0.4542, 0.2305, 0.8209], ["Nb", 0.8111, 0.0343, 0.7422], ["O", 0.7772, 0.4765, 0.6454], ["O", 0.1496, 0.1359, 0.8987], ["O", 0.5251, 0.1552, 0.8581], ["O", 0.5815, 0.6818, 0.5281], ["Al", 0.5092, 0.0155, 0.7696], ["Al", 0.3905, 0.4735, 0.6454], ["O", 0.4653, 0.4579, 0.9204], ["Nb", 0.7364, 0.935, 0.8357], ["O", 0.9548, 0.6961, 0.5153], ["O", 0.627, 0.7745, 0.9668], ["Al", 0.3097, 0.8288, 0.5167], ["O", 0.9279, 0.6082, 0.6928], ["O", 0.9647, 0.0579, 0.9016], ["O", 0.098, 0.7918, 0.6924], ["O", 0.8409, 0.1373, 0.5462], ["O", 0.7829, 0.6945, 0.7533], ["O", 0.2159, 0.819, 0.9145], ["Al", 0.5688, 0.7589, 0.86], ["O", 0.6436, 0.2576, 0.6437], ["O", 0.769, 0.5161, 0.5154], ["O", 0.1345, 0.2473, 0.6135], ["O", 0.5438, 0.7423, 0.7269], ["O", 0.0662, 0.6337, 0.8868], ["Nb", 0.8918, 0.4604, 0.681], ["O", 0.6524, 0.2665, 0.4721], ["O", 0.8346, 0.1967, 0.9456], ["O", 0.8714, 0.7218, 0.9489], ["O", 0.2916, 0.6133, 0.9103], ["Nb", 0.2556, 0.9051, 0.8236], ["Al", 0.3242, 0.4627, 0.9083], ["Al", 0.6686, 0.4501, 0.546], ["O", 0.2075, 0.9604, 0.6207], ["O", 0.7306, 0.0866, 0.8309], ["Al", 0.0696, 0.4575, 0.7627], ["O", 0.663, 0.9887, 0.7649], ["O", 0.0082, 0.7593, 0.7571], ["O", 0.0932, 0.238, 0.8377], ["Al", 0.8188, 0.3091, 0.746], ["O", 0.012, 0.4047, 0.6545], ["O", 0.8209, 0.308, 0.6943], ["O", 0.467, 0.2719, 0.7056]]}, "definitions": "The barrier for holes is the channel's valence edge less the insulator's, and that for electrons is the insulator's conduction edge less the channel's. By our own rule, the glass's valence edge passes over one filled level for every 20 anions, which in oxides usually puts it 0.2 to 0.7 eV under the highest, and with nitrogen can put it further. Its conduction edge passes over up to as many empty levels that are spread over fewer than ten atoms.", "run_times": ["r²SCAN and HSE06 on the channel's crystal in our DFT code (8 atoms): 91 s on 16 vCPUs (AMD EPYC).", "melt, quench and vibrations of the glass with PET-MAD, 6 runs (112 atoms): 2,189 to 4,916 s each on 4 vCPUs (AMD EPYC).", "r²SCAN relaxation of the glass in our DFT code, 6 runs (112 atoms): 214 to 673 s each on 16 vCPUs (AMD EPYC, Intel Xeon).", "levels of the glass in our DFT code, once with HSE06 and twice with dielectric-dependent PBE0, 6 runs (112 atoms): 176 to 560 s each on 16 vCPUs (AMD EPYC, Intel Xeon).", "melt and quench of the insulator on the channel with PET-MAD, 10 runs (257 atoms): 615 to 1,809 s each on 16 vCPUs (AMD EPYC, Intel Xeon).", "r²SCAN relaxation of the stack in our DFT code, 10 runs (257 atoms): 225 to 417 s each on 16 vCPUs (AMD EPYC, Intel Xeon)."]}